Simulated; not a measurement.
{"formula": "CsAlTiO4", "space_group": "Imm2", "property": "orbital make-up of the electronic states", "method": {"name": "r²SCAN, with Löwdin's projections of the states", "program": "our DFT code", "known_error": "In our tests on 61 crystals, our DFT code and VASP agreed within 0.05 eV on a centre and 1 point on a share nine times in ten, but another choice of orbitals often changes a share by 10 to 60% of itself, and typically moves a centre by 0.1 eV, or by 0.3 for an early metal's d and 0.7 for a metal's p."}, "notes": ["Our DFT code projects the states on free atoms' orbitals, made orthogonal by Löwdin's method, and our own script averages over energy, so counts and shares are approximate.", "A shell's centre is the mean energy of the middle 80% of its filled states, over all its element's atoms, and its marks are the means around their 10% and 90% points. Its count includes its share of the bonds, so a formally empty shell has one too.", "What a shell has below the lowest energy that is counted, as in the 2s bands of N, O and F, is left out, so its count can be short.", "Energies are from the valence-band top, and states are counted down to −12 eV, or −17 for Cs 5p. A shell may have gaps between its marks, so its centre is a mean and needn't be a level. Weight in a distant band can pull a mark far out, and the centre too.", "The shares of the highest filled and the lowest empty state are means over any states that are degenerate with them. Those within 0.3 eV can differ, since a flatter band nearby can outweigh that state.", "The rest of the states lies in shells that aren't named, such as most elements' outer s, or in no orbital, as between the atoms. Most metals' empty p shells aren't projected on, so their neighbours' counts and shares take in part of that weight.", "The empty d shell of Cs isn't projected on, so the other atoms' shares take in part of that weight.", "These states are calculated without spin–orbit coupling, which would split Cs 5p.", "The remaining notes are on the crystal's structure and ground state.", "In a wide-gap oxide of Ti, V, Nb, Ta, Mo or W, the gap in r²SCAN is typically 0 to 15% below the measured edge of absorption, by our tests."], "caution": "The crystal's structure or ground state is in some doubt; see the notes after the results.", "structure": {"cell": {"a": 5.753, "b": 8.971, "c": 9.985}, "sites": [["Cs", "2a", 0, 0, 0], ["Cs", "2b", 0, 0.5, 0.0989], ["Al", "4d", 0, 0.187, 0.3726], ["Ti", "4d", 0, 0.2961, 0.7126], ["O", "2a", 0, 0, 0.3426], ["O", "2b", 0, 0.5, 0.704], ["O", "4d", 0, 0.2258, 0.5451], ["O", "8e", 0.2468, 0.2728, 0.3]], "relaxed_in": "r²SCAN", "starting_structure": "a calculated one from the Materials Project"}, "values": {"filled_shells": {"Cs 5p": {"electrons_per_atom": 5.9, "centre_eV": -6.57, "lower_mark_eV": -6.7, "upper_mark_eV": -6.3}, "Al 3p": {"electrons_per_atom": 0.7, "centre_eV": -2.76, "lower_mark_eV": -4.6, "upper_mark_eV": -0.9}, "Ti 3d": {"electrons_per_atom": 2.1, "centre_eV": -2.7, "lower_mark_eV": -3.9, "upper_mark_eV": -1.6}, "O 2p": {"electrons_per_atom": 5.1, "centre_eV": -1.93, "lower_mark_eV": -3.7, "upper_mark_eV": -0.4}}, "shares_within_0.3_eV_of_the_valence_band_top_percent": {"O 2p": 95, "Al 3p": 2, "Ti 3d": 2, "the rest": 2}, "shares_within_0.3_eV_of_the_conduction_band_bottom_percent": {"Ti 3d": 81, "O 2p": 13, "Al 3p": 1, "the rest": 5}, "shares_of_the_highest_filled_state_percent": {"O 2p": 96, "Al 3p": 2, "Ti 3d": 1, "the rest": 1}, "shares_of_the_lowest_empty_state_percent": {"Ti 3d": 81, "O 2p": 11, "Al 3p": 1, "the rest": 7}}, "ground_state": {"method": "r²SCAN", "program": "our DFT code", "energy_above_hull_meV_per_atom": 13, "magnetic_order": "none"}, "notes_on_the_results": {"notes": ["The highest energy at which Cs 5p holds most of the states is −6.42 eV, and the next band begins 1.65 eV above that.", "The remaining notes are on the crystal's structure and ground state.", "The crystal lies 13 meV per atom above another structure of this formula, one built by analogy with a form of CsAlSiO₄, in space group Pna2_1."]}, "run_times": {"this_property": ["Our DFT code, r²SCAN single point with density of states (14 atoms, 5×5×5 k-mesh, 11×11×11 k-mesh for the density of states): 90 s on 16 vCPUs (Intel Xeon)."]}}